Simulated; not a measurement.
{"formula": "MgTi2Rh5B2", "space_group": "P4/mbm", "property": "electric field gradients and quadrupole couplings", "method": {"name": "r²SCAN", "program": "dft", "known_error": "In our tests on 74 crystals, none a known magnet or with a U, 83 quadrupole couplings lay typically 10% from the measured ones, but small ones can be far off, and in four salts with nearly degenerate d orbitals Fe's Mössbauer splittings were mostly 1.6 to 3 times too large."}, "notes": ["The gradients are for atoms at rest. Vzz is the tensor's principal value of largest size. A coupling is the size of eQVzz/h, for the isotope's tabulated quadrupole moment Q (Stone, IAEA, INDC(NDS)-0833, 2021). A site's number counts its element's sites in the structure's order."], "caution": "Some of these results are doubtful; see the notes after them.", "structure": {"cell": {"a": 9.22, "c": 2.997}, "sites": [["Mg", "2a", 0, 0, 0], ["Ti", "4g", 0.1759, 0.6759, 0], ["Rh", "2c", 0, 0.5, 0.5], ["Rh", "8j", 0.0718, 0.2189, 0.5], ["B", "4g", 0.3744, 0.8744, 0]], "relaxed_in": "r²SCAN", "starting_structure": "a calculated one from the Alexandria database"}, "values": {"sites": {"Mg": {"Vzz_1e21_V_per_m2": 0.05, "asymmetry": 0.0, "isotope": "25Mg", "quadrupole_coupling_size_MHz": 0.232, "highest_NQR_line_MHz": 0.07}, "Ti": {"Vzz_1e21_V_per_m2": 1.92, "asymmetry": 0.63, "isotope": "49Ti", "quadrupole_coupling_size_MHz": 11.5, "highest_NQR_line_MHz": 2.36}, "Rh1": {"Vzz_1e21_V_per_m2": -6.05, "asymmetry": 0.44}, "Rh2": {"Vzz_1e21_V_per_m2": -1.81, "asymmetry": 0.81}, "B": {"Vzz_1e21_V_per_m2": 0.35, "asymmetry": 0.75, "Vzz_axis": "at right angles to c", "isotope": "11B", "quadrupole_coupling_size_MHz": 0.342, "highest_NQR_line_MHz": 0.186}}}, "ground_state": {"method": "r²SCAN", "program": "dft", "energy_above_hull_meV_per_atom": 47, "magnetic_order": "antiferromagnetic", "kind_of_order_is_decided_in_this_method": false}, "notes_on_the_results": {"notes": ["By Löwdin's projections, B's p orbital along the axis of Vzz holds 0.88 electrons, and the two across it 0.89 each on average. These counts move charge from anions to cations, so they compare only between sites with like neighbours, and to about 0.03 electron. In our tests an imbalance of under 0.2 electron followed the gradient poorly.", "At Mg, Ti, Rh1 and Rh2, a coarser mesh of k-points may change the gradient by up to a quarter, or by 0.04 × 10²¹ V/m² where it is small.", "The gradients are those of the magnetic state, whose order, uneven filling of the orbitals or slight distortion can give a site a gradient or an asymmetry that the structure's symmetry forbids. Where it makes a site's atoms differ, the largest is given. Vzz runs from −1.81 to −1.73 at Rh2. An NQR line leaves out the hyperfine field of that order, which would split it.", "Where the asymmetry is near 1, Vzz's sign and axis say little.", "The remaining notes are on the crystal's structure and ground state.", "The magnetic order is undecided, since the lowest states are too close to rank with confidence. DFT often gives a metal weak moments that the real one lacks, so this one's may not be real."]}, "run_times": {"this_property": ["r²SCAN single point with electric field gradients, 2 runs (40 atoms, spin-polarised): 71 s (112 k-points) and 85 s (198 k-points) on 16 vCPUs (Intel Xeon).", "r²SCAN single point (40 atoms, 176 k-points, spin-polarised): 2.1 min on 16 vCPUs (Intel Xeon).", "Together these used 76 vCPU-minutes."]}}